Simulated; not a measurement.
{"formula": "NbVO5", "space_group": "P4/nmm", "property": "band gap under pressure", "method": {"name": "r²SCAN, from cells of slightly less and more volume with the shape and atoms relaxed, at 0 K", "program": "dft", "known_error": "In our tests of r²SCAN on nine mostly stiff crystals without moments, the gap's dE/d ln V was on average 1.0 eV from the measured one and its dE/dP 7 meV per GPa, though a soft crystal's error per GPa can be many times that."}, "notes": ["The remaining notes are on the crystal's structure and ground state.", "In our tests on thirteen oxides of pentavalent V, the gap in r²SCAN was from 13% narrower than the measured one to 30% wider, and more often wider."], "caution": "Some of these results are doubtful; see the notes after them.", "structure": {"origin_choice": 2, "cell": {"a": 6.763, "c": 4.1}, "sites": [["Nb", "2c", 0.25, 0.25, 0.3038], ["V", "2a", 0.75, 0.25, 0], ["O", "2c", 0.25, 0.25, 0.7348], ["O", "8i", 0.25, 0.5416, 0.2336]], "relaxed_in": "r²SCAN", "starting_structure": "a calculated one from the Materials Project"}, "values": {"gap_slope_with_pressure_meV_per_GPa": 2.4, "gap_slope_with_log_volume_eV": -0.21, "least_direct_gap_slope_with_log_volume_eV": -0.21, "hydrostatic_bulk_modulus_GPa": 85.9}, "ground_state": {"method": "r²SCAN", "program": "dft", "energy_above_hull_meV_per_atom": 8, "band_gap_eV": 2.1, "magnetic_order": "none"}, "notes_on_the_results": {"notes": ["With 2% less and more volume (steps of 0.02 in ln V), and the shape and atoms relaxed, the pressure changes by +1.92 and −1.52 GPa, which is a bulk modulus of 85.9 GPa. Each 1% of volume changes a by 0.16% and c by 0.67%.", "The r²SCAN gap changes by +4 meV when squeezed and by −4 meV when stretched, so dE/d ln V is −0.21 eV and dE/dP is 2.4 meV per GPa.", "The gap stays direct, so the least direct gap has nearly the same slope.", "A slope of under 1 eV in the volume is within the method's error, so even its sign is unsure.", "The remaining notes are on the crystal's structure and ground state.", "The crystal lies 8 meV per atom above another structure of this formula, one from the Materials Project in space group P2_1/c."]}, "run_times": {"this_property": ["r²SCAN relaxation in a fixed cell, 7 runs (14 atoms, 192 k-points): from 7 s (1 step) to 20 s (6 steps) on 16 vCPUs (AMD EPYC), summing to 74 s.", "r²SCAN single point with band energies, 3 runs (14 atoms, 48 k-points, bands at 36 k-points): 9 to 12 s each on 4 vCPUs (AMD EPYC), summing to 32 s.", "Together these used 22 vCPU-minutes."]}}